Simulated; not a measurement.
{"formula": "Pt15ZnSn4", "space_group": "P4/mmm", "property": "optical response and colour of a metal", "method": {"name": "r²SCAN", "program": "dft", "known_error": "In our tests on 21 metals, its reflectance near 633 nm missed the measured one by 4 percentage points in the median, but by 19 to 28 in copper, TiN and AuAl₂, and in an earlier test by 38 in VN."}, "notes": ["The spectrum is that of independent particles, without local fields or spin–orbit coupling. The free electrons' damping isn't calculated, but taken as 0.1 eV. The transitions between bands are smeared by 0.1 eV, and their lifetimes, which would smooth peaks and dips, are left out.", "A reflectance is a flat surface's at normal incidence, and the colour is that of its mirror reflection in daylight. They and ε are means over polarisations. The film is free-standing and has that mean ε, and the sunlight is AM1.5G. The sphere is far smaller than the wavelength, and a value for a range is a mean over photon energy.", "The lowest plasmon is taken as the first energy at which ε₁ rises through zero with an ε₂ under 2, or under 5 if that zero is sharp. The strongest peak of energy loss can lie far higher. Over 8 eV ε₁ often grazes zero, so the plasmon can be many eV wide, and another zero could have counted. Its energy hasn't been tested against measurement."], "values": {"unscreened_plasma_energy_of_free_electrons_eV": 2.04, "least_unscreened_plasma_energy_over_polarisations_eV": 1.34, "polarisation_of_plasmon_and_onset": "across c", "lowest_plasmon_eV": 22.42, "interband_onset_eV": null, "reflectance_percent": {"450 nm": 60, "550 nm": 64, "633 nm": 62, "650 nm": 61}, "permittivity_at_633_nm": {"ε1": 11, "ε2": 41}, "interband_ε2": {"0.5 eV": 25, "0.75 eV": 20, "1 eV": 26, "1.25 eV": 35, "1.5 eV": 39, "2 eV": 41, "3 eV": 18, "5 eV": 7.5}, "colour_CIELAB": {"L*": 84, "a*": -3, "b*": 2, "C*": 4}, "sunlight_absorbed_by_an_opaque_piece_percent": 40, "daylight_through_a_10_nm_film_percent": 10, "width_of_hyperbolic_range_eV": 0.0, "absorption_of_a_small_sphere_in_water_um2_per_um3": {"400 to 700 nm": 9.9, "700 to 1350 nm": 2.3}, "mean_interband_ε2_from_800_to_2500_nm": 28}, "structure": {"cell": {"a": 3.999, "c": 19.995}, "sites": [["Pt", "1a", 0, 0, 0], ["Pt", "2e", 0, 0.5, 0.5], ["Pt", "2g", 0, 0, 0.1974], ["Pt", "2g", 0, 0, 0.3991], ["Pt", "4i", 0, 0.5, 0.0941], ["Pt", "4i", 0, 0.5, 0.2974], ["Zn", "1c", 0.5, 0.5, 0], ["Sn", "2h", 0.5, 0.5, 0.1923], ["Sn", "2h", 0.5, 0.5, 0.3976]], "relaxed_in": "r²SCAN", "starting_structure": "a guess, made by putting other elements into another crystal's structure, and relaxing or resizing it with learned potentials"}, "ground_state": {"method": "r²SCAN", "program": "dft", "energy_above_hull_meV_per_atom": 0, "magnetic_order": "none"}, "notes_on_the_results": {"notes": ["The free electrons' plasma energy is 2.04 eV (2.3 across c and 1.3 along c). The plasmon is given for light polarised across c, where the crystal conducts best. That polarisation's ε₁ first rises through zero at 0.40 eV, but with an ε₂ of 40 that is too damped to count as a plasmon. The lowest zero that is sharp, or has little loss, is the plasmon at 22.42 eV.", "Up to 8 eV, the mean ε₂ of the transitions between bands has a local peak of 41 at 1.8 eV. For light polarised across c, the ε₂ of the transitions between bands is already over 1 at 0.3 eV, the lowest energy that is looked at, so no onset is given. A clear window, in which it stays under 1 just above the plasmon, is looked for only where the plasmon lies under 5 eV.", "The absorption of a small sphere of it in water has no strong, clear peak between 0.5 and 5 eV, but rises to 64 μm² per μm³ by 5 eV. The sphere's plasmon needs ε₁ near −3.5 and a small ε₂.", "From 5.33 eV to 5.67 eV, ε₁ is negative for one polarisation and positive for another, and that is the widest of several such stretches. But to count as hyperbolic it has to be larger in size than ε₂ in both, and no such range is 0.05 eV wide. Within that stretch it comes nearest at 5.44 eV, where ε is −0.32 + 7.0i across c and 0.35 + 6.7i along c."]}, "run_times": {"this_property": ["r²SCAN single point with independent-particle optics (20 atoms, 256 k-points, 128-point k-mesh for the optics, 343 bands, k·p interpolation between the k-points): 2.9 min on 16 vCPUs (Intel Xeon)."]}}